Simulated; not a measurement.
{"formula": "SrCO3", "space_group": "Pnma", "property": "point defect", "of": {"defect": "Ba on Sr's site"}, "method": {"name": "r²SCAN supercell at one k-point, searched from several starting structures in PBEsol, corrected for its size, and set against HSE06's band edges", "program": "VASP 6.6.1, with our DFT code for the band edges and the permittivity, and pydefect 0.10.1 for the correction"}, "notes": ["Charges from +2 to −2 were calculated, in a supercell of 80 atoms whose images lie 10.3 Å apart. There, at one mean-value k-point, away from Γ, VASP relaxed 17 defect structures with PBEsol, and then, with r²SCAN, the best at each charge that the defect held. A relaxation stops, often at its first step in the second functional, once it is predicted to gain under 4 meV more in the first or 8 meV in the second, and that gain is counted. One that runs out of steps may have up to 50 meV left. The size correction (after Kumagai and Oba) uses a static permittivity of 6.3 to 7.9 by axis.", "O₂ is taken as no richer than at 1000 K and 1 bar, and all else is at 0 K.", "An electron that might trap itself beside it wasn't sought. This Ba has its usual valence at a charge of 0, so at −2 the last electrons may be trapped on the host's atoms beside it. Only the nearest neighbours are listed, so longer bonds may be left out. HSE06 often makes so wide a gap too narrow, by a few tenths of an eV or, in the widest, by over 2 eV, so levels may lie further from one edge or both than is given, and one just inside the true gap may be missed. The edges' error also passes into the formation energies of charged states, and of those with a shallow or localised carrier.", "The remaining notes are on the crystal's structure and ground state.", "The gap in r²SCAN is typically 20 to 30% too narrow, by our tests."], "caution": "Some of these results are doubtful; see the notes after them.", "values": {"host_band_gap_eV": 6.44, "stable_charges": [0], "further_charges_may_be_stable": true, "transition_levels": [], "formation_energy_with_fermi_level_at_valence_band_top_eV": {"0": 0.33}, "formation_energy_with_fermi_level_in_mid_gap_eV": 0.33, "growth_for_these_energies": {"favours_the_defect": "most", "chemical_potentials_from_elements_at_0_K_eV": {"Ba": -4.79, "Sr": -4.85}, "in_equilibrium_with": ["solid BaCO₃ from the Materials Project"]}}, "structure": {"cell": {"a": 5.987, "b": 5.114, "c": 8.434}, "sites": [["Sr", "4c", 0.2434, 0.25, 0.0837], ["C", "4c", 0.087, 0.25, 0.7416], ["O", "4c", 0.0963, 0.25, 0.5894], ["O", "8d", 0.0876, 0.0321, 0.8183]], "relaxed_in": "r²SCAN", "starting_structure": "a measured one from the Crystallography Open Database"}, "ground_state": {"method": "r²SCAN", "program": "our DFT code", "energy_above_hull_meV_per_atom": 0, "magnetic_order": "none"}, "notes_on_the_results": {"notes": ["Aligned by the mean electrostatic potential, HSE06's valence-band top lies 0.89 eV below r²SCAN's, and its conduction-band bottom 0.46 eV above r²SCAN's, whose gap is 5.09 eV with the supercell's settings. Unless it is said below, a deep level stays put while those edges move, so its depth changes by that edge's shift.", "At a charge of 0, it has 9 O at 2.68 to 2.82 Å and 3 C at 3.14 Å, where Sr had 9 O at 2.57 to 2.73 Å and 3 C at 3.05 Å. At a charge of −1, with one unpaired electron and 37% of the atoms' spin on one C, it has 9 O at 2.67 to 2.87 Å and 3 C at 3.15 to 3.19 Å, where Sr had 9 O at 2.57 to 2.73 Å and 3 C at 3.05 Å. At a charge of −2, it has 9 O at 2.57 to 3.03 Å and 1 C at 3.17 Å, where Sr had 9 O at 2.57 to 2.73 Å and 3 C at 3.05 Å (of which 2 C are now 3.27 to 3.34 Å away), and lies 0.3 Å off the site, and one O atom has moved 1.3 Å off its site. At a charge of +1 the defect has the localised hole. 48% of its orbital is on one O, with 46% in all on two more O nearby. The first O's bond to C, of 1.29 Å, hardly changes, and its 3 bonds to Sr, of 2.54 to 2.73 Å, lengthen by between 0.06 and 0.21 Å.", "The following capture's numbers are only for information, and aren't settled, since the energy of one of its two charges isn't. At a charge of +1 the defect can capture an electron from the conduction-band bottom, which frees 5.68 eV. The atoms then move, by 3.3 amu^½ Å in mass-weighted distance, and give 1.09 eV to phonons, so the emission peaks at 4.59 eV. Of that relaxation, 0.44 eV is the correction for the cell's size, mostly for the ions' polarisation beyond it. The motion and its forces are only those within the cell. By the forces that set off that motion, the phonons' mean energy is 76 meV, and so the Huang–Rhys factor is 14. That makes the band 0.68 eV wide at half its height in the cold, and 0.71 eV at 300 K. The two states' parabolas cross 4.8 eV up, which is the classical barrier to capture without light. Any error in HSE06's gap passes into these energies.", "At a charge of −1, but for the move of the conduction-band bottom to HSE06's, electrons are bound hardly more deeply than in the perfect crystal, if at all, and may lie on the host. So that charge isn't counted. A hole traps itself beside it by 0.77 eV, and in the perfect crystal by 0.79 eV, so the defect hardly binds it, and the energy and levels at a charge of +1 aren't counted. Whether a charge more negative than 0 is stable isn't known, since that turns on an energy that this method can't give.", "These numbers aren't settled, and are only for information. With the Fermi level at the valence-band top, the formation energy came out at −0.44 eV at a charge of +1, 6.34 eV at −1 and 12.54 eV at −2. A localised carrier's energy is from an orbital of the distorted cell without it, and moves with its band edge from r²SCAN to HSE06. Counted from the valence-band top, the runs put the level (+1/0) at 0.77 eV, the level (0/−1) at 6.01 eV and the level (−1/−2) at 6.20 eV."], "on_the_method": {"known_error": "This sort of defect wasn't checked systematically, but donors' levels deeper than 0.1 eV were 0.4 eV from measured ones on average, and anion vacancies' 0.6 eV; formation energies were 0.5 eV off for Schottky and Frenkel pairs, nearly all in halides, and a like calculation of neutral oxygen vacancies was 0.8 eV off."}}, "run_times": {"this_property": ["Our DFT code, r²SCAN single point (20 atoms, 36 k-points): 4 s on 4 vCPUs (AMD EPYC).", "Our DFT code, HSE06 single point with band energies (20 atoms, 24 k-points, bands at 1 k-point): 35 s on 16 vCPUs (Intel Xeon).", "Our DFT code, r²SCAN single point with band energies (20 atoms, 90 k-points, bands at 4 k-points): 10 s on 4 vCPUs (AMD EPYC).", "Our DFT code, r²SCAN DFPT Γ-point phonons, permittivity and Born charges with their ground state (20 atoms, 36 k-points, further k-points of its own for the field's response): 32 s on 16 vCPUs (AMD EPYC).", "pydefect, finite-size charge corrections, 22 runs: 2 to 6 s each on 4 vCPUs, summing to 62 s.", "Its runs, timed or not, include those on the perfect crystal, and any on an element, but not those behind its hull of competing phases."]}}